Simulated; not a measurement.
{"formula": "Ba2In", "space_group": "Pnma", "property": "dilute substitutional solute", "of": {"solute": "Cu"}, "method": {"name": "r²SCAN supercell, relaxed in a fixed cell and corrected for its strain", "program": "dft", "known_error": "In pure non-magnetic metals, plain r²SCAN missed 22 measured heats of solution by 0.13 eV on average and up to 0.5, 32 changes of volume by 0.6 Å³ and up to 3.8, with transition metals' the worst, and 18 bindings with a vacancy by 0.07 eV and up to 0.2, and all three heats at saturation were 0.3 to 0.7 eV too high; no compound was checked; no magnet was checked in this functional."}, "notes": ["One atom of Cu took the place of one of In or Ba in a ferromagnetic supercell of 48 atoms that repeats every 13.7 Å, and the atoms were relaxed in the fixed cell. Each of three unlike sites was calculated.", "An element's sites are numbered in the order in which the structure lists them."], "caution": "The crystal's structure or ground state is in some doubt; see the notes after the results.", "values": {"replaces": "In", "heat_of_solution_from_its_element_eV": 0.41, "chemical_potential_of_the_replaced_atom_for_that_heat_from_its_element_eV": -1.0, "heat_of_solution_at_saturation_eV": 0.41, "change_of_volume_Å3_per_solute_atom": -6.7}, "structure": {"cell": {"a": 8.243, "b": 5.926, "c": 10.975}, "sites": [["Ba", "4c", 0.0198, 0.25, 0.1899], ["Ba", "4c", 0.1729, 0.25, 0.5752], ["In", "4c", 0.2361, 0.25, 0.8955]], "relaxed_in": "r²SCAN", "starting_structure": "a calculated one from the Materials Project"}, "ground_state": {"method": "r²SCAN", "program": "dft", "energy_above_hull_meV_per_atom": 10, "magnetic_order": "ferromagnetic", "kind_of_order_is_decided_in_this_method": false}, "notes_on_the_results": {"notes": ["Its heat of solution on In is 0.41 eV, counted from fcc Cu (space group Fm-3m). That is for the growth of the host that favours the solute most, with a chemical potential, counted from the element at 0 K, of −1.00 eV for In, in equilibrium with solid BaIn from the Materials Project and solid Ba₂₈In₁₁ (structure by analogy). The heat would be 1.35 eV on Ba1 and 1.51 eV on Ba2, in the growth that favours each. None of the compounds of Cu that were calculated would form first in that growth, so the heat at saturation is the same. The higher the heat at saturation, the less dissolves.", "With the Cu on In, relaxing moves the nearest atoms: 9 Ba by between 0.44 Å inwards and 0.19 Å outwards. The Cu ends 0.23 Å off the site, and as nearest neighbours has 10 Ba at 3.36 to 4.58 Å. By the cell's stress and the host's bulk modulus, each atom of Cu would shrink the crystal by 6.7 Å³, or 15% of a mean atom's volume. One Ba lies 8.3 Å away, about as far as the supercell reaches, yet its bond to one Ba, which is 7.2 Å from the defect, goes from 4.10 to 4.20 Å. So the distortion may be that of the defect and its copies together, and a lone one's may differ. The Cu has next to no moment. It changes the crystal's net moment by +0.55 μB.", "On Ba1 the Cu would change the volume by +2.8 Å³, ends 2.02 Å off the site, and has 2 In at 2.66 to 2.71 Å and 1 Ba at 3.17 Å.", "With the Cu on Ba2, a check fails. One In lies 8.3 Å away, about as far as the supercell reaches, yet its bond to one Ba, which is 6.9 Å from the defect, goes from 4.23 to 4.67 Å. So the distortion may be that of the defect and its copies together, and a lone one's may differ. That bears only on a much dearer site's figure.", "No site between the atoms was calculated. Each cell was relaxed again after the Cu had been pushed 0.3 Å off its place, so that no symmetry could hold it. That lowered the cell's energy by 0.27 eV for the lone Cu on Ba1, and the results above are for that form. A lower form may still have been missed. Zero-point motion and the entropy of vibrations are left out.", "The remaining notes are on the crystal's structure and ground state.", "Learned potentials relaxed some other structures of this formula and put them higher, and DFT didn't calculate them, so one may still be lower.", "The magnetic order is undecided, since the lowest states are too close to rank with confidence. DFT often gives a metal weak moments that the real one lacks, so this one's may not be real."]}, "run_times": {"this_property": ["Choice of a supercell: 2 s on 16 vCPUs (Intel Xeon).", "r²SCAN single point, 21 runs: from 66 s (12 atoms, 288 k-points, spin-polarised) to 50 min (48 atoms, 72 k-points, spin-polarised) on 16 vCPUs, summing to 2.3 h.", "r²SCAN single point (48 atoms, 72 k-points, spin-polarised): 34 min on 32 vCPUs (Intel Xeon).", "r²SCAN relaxation in a fixed cell, 14 runs (48 atoms, 2×2×2 k-mesh, spin-polarised): from 4.2 min (8 steps) to 22 min (7 steps) on 16 vCPUs, summing to 2.2 h.", "Together these used 90 vCPU-hours.", "Its runs, timed or not, include those on the perfect crystal, but not any shared ones behind its elements' energies and its competing phases."]}}